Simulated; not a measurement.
{"reaction": "[SbF₂(OH)(H₂O)₂] + HF ⇌ [SbF₃(H₂O)₂] + H₂O", "what": "Exchange of hydroxide, oxide or water for HF, to give Sb(III) with 3 × fluoride, at a net charge of 0", "ligand": {"name": "fluoride", "as_a_neutral_molecule": "HF", "SMILES_without_its_movable_protons,_and_with_its_donors_numbered": "[F-:1]"}, "about": "An equilibrium in water at 25 °C and infinite dilution, of the sort that decides what wet etches, cleans and polishes dissolve and keep in solution. A complex here has one central atom, and is given in its lowest form found, with whatever number of bound waters that has. Ions and ligands are crossed to fill series, so many of these species would really precipitate, polymerise or react further, or form too slowly to be seen, and none of that is considered.", "series": ["Exchange of hydroxide, oxide or water for HF, to give M(III) with 3 × fluoride, at a net charge of 0", "Exchange of hydroxide, oxide or water for L, with a charge of 0, to give Sb(III) with 3 × L, at a net charge of 0", "Exchange of hydroxide, oxide or water for HF, to give Sb(III) with n × fluoride, at a net charge of 0", "Exchange of hydroxide, oxide or water for HF, to give Sb(III) with 3 × fluoride, at a net charge of q"], "method": {"solvent": "There are two models of the water, both inside a continuum. The fuller one gives each solute 12 explicit outer waters, beyond any that are bound to its centre. The other has no outer waters. The continuum has no hydrogen bonds, and hydrates small or highly charged ions too weakly, so without outer waters a reaction that neutralises charge is often too favourable by many powers of ten.", "structures": "The learned potential OrbMol-v2, with a cheap continuum and corrections from DFT, searched the number of bound waters, the donors, the protons' places, the shape and the conformation. The lowest forms were then relaxed in B3LYP-D4 by PySCF, in C-PCM water with SMD's radii, with def2-SVP on H to F, def2-TZVP on heavier atoms (less the main groups' f functions), and diffuse functions on N, chalcogens and halogens. They were ranked by their free energy in ωB97M-V, the main method, less 8 kJ/mol for each bound water, which is our estimate of its gain from outer waters. The lowest was given outer waters, as were any close second and any likely form with one or two more bound waters, which may last only among outer ones. The lowest of those was then taken, by that method and the potential's vibrations, or by DFT's own where those were in doubt. It's used in every method. The model with no outer waters uses the form from which that cluster was begun, which needn't be its own lowest. Except under its clusters, a species is described below as it is with no outer waters.", "outer_waters": "The learned potential searched about 250 arrangements of the outer waters on that form, and B3LYP-D4 relaxed the whole of the likeliest cluster in which the solute keeps its protons and ligands. Its vibrations are from one-sided differences of DFT's forces, less the potential's estimate of their anharmonic error. A solute X has the chemical potential of X(H₂O)₁₂, less that of (H₂O)₁₂ at a twelfth of the liquid's concentration. One minimum so stands for the liquid's many arrangements. Bound waters may come off as it relaxes, which leaves more than 12 outer ones, and those further ones are subtracted at water's own chemical potential. The solute's conformation isn't searched again among the waters, so it may keep an inner hydrogen bond that they would really open. A free ligand, or an ion with only water's ligands, usually has the mean of two or three independent searches. Any CCSD(T) value with outer waters is ωB97M-V's, plus what CCSD(T) changes in the reaction without them, in which each proton is for this counted as H₃O⁺ less H₂O. There is none if a species has another form among the waters.", "free_energies": "All methods share the terms for nuclear motion: a rigid rotor with B3LYP-D4's unscaled harmonic vibrations, from differences of its forces, with Grimme's free-rotor entropy for modes under about 100 cm⁻¹. Small imaginary wavenumbers, which waters' nearly free turns often give, count as real. The terms include the spin's multiplicity and the symmetry number, which for a complex and its clusters is that of its donors on the nearest ideal polyhedron, halved if it's chiral and its ligand isn't. A linear complex has the whole molecule's, if that is larger. Other forms, conformers and orbital degeneracy aren't counted. Solutes are at 1 mol/L, and water is the pure liquid.", "energies": "Final energies are single points by PySCF, in the def2-TZVPD basis with density fitting, in SMD's continuum of water at 25 °C, with SMD18's radii for Br and I and at least 2 Å for each metal. Elements past Kr have def2's scalar-relativistic core potentials, and there is no other relativity, no spin–orbit coupling and no counterpoise correction. The second continuum is C-PCM, with 1.2 times the van der Waals radii (1.32 Å for H, and at least 2.4 Å for metals) and no surface tensions. The values in a vacuum are on the same structures. There most ions with two or more negative charges don't bind their last electrons, which only the basis holds in. CCSD(T) is a composite estimate of its basis limit in a vacuum, with ωB97M-V's solvation energy added: Hartree–Fock in quadruple zeta, MP2's correlation extrapolated from triple and quadruple zeta (both by PySCF), and Psi4's DLPNO-CCSD(T) less its local MP2 in triple zeta, with its normal cut-offs, but for a tight one on pairs and looser ones on triples. The bases are jun-cc-pV(n+d)Z for H, B to F and Al to Cl, cc-pwCVnZ for the d block, and aug-cc-pwCVnZ less its highest diffuse shell for the heavier p block, with core potentials from Cu on. The d block's outer cores and the heavier p block's d shells are correlated, and other cores are frozen. On 14 small reactions of ours, the local approximation was 0.014 eV (0.6% of their mean size) from canonical CCSD(T) on average, and at most 0.04 eV (3%), and bound every complex a little too weakly.", "water": "With outer waters, a water molecule's chemical potential is the step from (H₂O)₁₂ to (H₂O)₁₃, by the means of about 16 searches of each. Without them, it's that of one molecule in the continuum, at 55.34 mol/L.", "properties": "Charges, spins and Wiberg's bond orders are of ωB97M-V's orbitals in SMD, in intrinsic atomic orbitals that are built on the free atoms' Hartree–Fock orbitals. The frontier levels are that calculation's too, where the lowest empty one is often a diffuse state, and the dipole is about the centre of mass.", "tests": "Of 464 species that were searched again with twice the starts, 13 came out over 14 kJ/mol lower with outer waters, which is 2.5 powers of ten in a constant, and 13 as much higher. The largest fall was 25 kJ/mol. Of 925 searches of outer waters on ions that had several, 1 ended over 25 kJ/mol above their middle one, or the lower of two. Such a stray is left out, but wouldn't be noticed in a complex with a ligand, which nearly always has only one. In 189 reactions with no outer waters, ωB97M-V/def2-QZVPPD was 2.9 kJ/mol from the main method on average (4.2% of their free energies' mean size). In 189 reactions with no outer waters, ωB97M-V by Psi4 was 0.9 kJ/mol from the main method on average (1.3% of their free energies' mean size).", "runs": "The runs below include those on rival forms, whose warnings needn't apply to the forms that are used."}, "doubts": ["Some of these results are doubtful; see the notes after them."], "results": [{"model": "with 12 outer waters", "equation": "[SbF₂(OH)(H₂O)₂] + HF ⇌ [SbF₃(H₂O)₂] + H₂O", "known_error": "We found too few measured constants of this sort to check it. As a rough guide, this is the check of our binding constants. Against 553 binding constants that were measured, or follow from measured constants, ωB97M-V's values with 12 outer waters were 2.5 powers of ten off on average (50% of their mean size), with a mean error of +1.8.", "scatter": "Independent searches of one solute's outer waters scatter by about 6 kJ/mol, which here is a standard deviation of about 1.5 in the value.", "log₁₀ K of exchange": {"ωB97M-V": 3.7, "PBE0-D3(BJ)": 2.9, "r²SCAN-D4": 2.7, "CCSD(T)": 2.9}, "agreement": "The 4 methods agree in sign, and span 1.0, or 27% of ωB97M-V's value. They share the structures and the model of the water, whose errors aren't in that spread."}, {"model": "with no outer waters", "equation": "[SbF₂(OH)(H₂O)₂] + HF ⇌ [SbF₃(H₂O)₂] + H₂O", "known_error": "We found too few measured constants of this sort to check it. As a rough guide, this is the check of our binding constants. Against 553 binding constants that were measured, or follow from measured constants, ωB97M-V's values with no outer waters were 9.3 powers of ten off on average (185% of their mean size), with a mean error of +9.3.", "log₁₀ K of exchange": {"ωB97M-V": 6.1, "PBE0-D3(BJ)": 5.8, "r²SCAN-D4": 6.5, "LC-ωPBE-D3(BJ)": 6.2, "CCSD(T)": 5.3}, "agreement": "The 5 methods agree in sign, and span 1.2, or 20% of ωB97M-V's value. They share the structures and the model of the water, whose errors aren't in that spread.", "in_another_continuum": {"ωB97M-V in C-PCM": 5.4}}], "free_energy's_parts_kJ_per_mol": {"ωB97M-V energy in a vacuum": -55.1, "ωB97M-V SMD solvation": 8.5, "B3LYP-D4 nuclear motion, with spin and symmetry": 11.8, "total with no outer waters": -34.8, "ωB97M-V change to the model with outer waters": 13.8, "total with 12 outer waters": -21.0}, "species": [{"species": "[SbF₂(OH)(H₂O)₂]", "spin": "singlet", "coordination_number": 5, "shape": "distorted square pyramidal", "opposite_each_other": ["F and H₂O", "F and H₂O"], "bonds_to_the_centre": [{"donor": "F", "B3LYP-D4_lengths_Å": [2.014, 2.025], "ωB97M-V_bond_orders": [0.51, 0.5]}, {"donor": "OH", "B3LYP-D4_lengths_Å": [2.005], "ωB97M-V_bond_orders": [0.72]}, {"donor": "H₂O", "B3LYP-D4_lengths_Å": [2.66, 2.699], "ωB97M-V_bond_orders": [0.15, 0.13]}], "ωB97M-V_charges_e": {"Sb": 1.72, "F, on average": -0.68, "H₂O, on average": 0.08, "OH": -0.53}, "most_positive_proton": {"on": "O", "ωB97M-V_charge_e": 0.423, "B3LYP-D4_bond_length_Å": 0.971}, "ωB97M-V_levels_eV": {"highest filled": -10.187, "lowest empty": 0.783}, "ωB97M-V_dipole_D": 13.25, "ωB97M-V_SMD_solvation_energy_kJ_per_mol": -151.6, "CCSD_T1_diagnostic": 0.0148, "B3LYP-D4_zero_point_energy_kJ_per_mol": 164.3, "symmetry_number": 1, "searched": {"relaxations by the learned potential": 264, "constitutions ranked by DFT": 9, "forms that DFT began to relax": 8}, "other_forms": [{"form": "[SbF₂(OH)(H₂O)]", "spin": "singlet", "shape": "seesaw", "donors": {"F": 2, "H₂O": 1, "OH": 1}, "free_energy_above_it_with_no_outer_waters_kJ_per_mol": {"ωB97M-V": -10.6, "PBE0-D3(BJ)": -10.5, "r²SCAN-D4": -9.3, "LC-ωPBE-D3(BJ)": -12.9}}, {"form": "[SbF₂(OH)]", "spin": "singlet", "shape": "trigonal pyramidal", "donors": {"F": 2, "OH": 1}, "free_energy_above_it_with_no_outer_waters_kJ_per_mol": {"ωB97M-V": -17.3, "PBE0-D3(BJ)": -17.9, "r²SCAN-D4": -13.6, "LC-ωPBE-D3(BJ)": -21.8}}], "forms_compared_with_outer_waters": {"about": "Each is from its own search, and as DFT left it. Their free energies are by ωB97M-V and the learned potential's vibrations, and are unsure by about 10 kJ/mol. ", "forms": [{"form": "[SbF₂(OH)(H₂O)₂]", "spin": "singlet", "shape": "square pyramidal", "donors": {"F": 2, "H₂O": 2, "OH": 1}, "free_energy_kJ_per_mol": 0}, {"form": "[SbF₂(OH)(H₂O)]", "spin": "singlet", "shape": "seesaw", "donors": {"F": 2, "H₂O": 1, "OH": 1}, "free_energy_kJ_per_mol": 13}]}, "its_clusters_with_outer_waters": [{"hydrogen_bonds_given_to_the_outer_waters": 5, "hydrogen_bonds_taken_from_them": 4, "ωB97M-V_charge_on_them_e": 0.11, "B3LYP-D4_bonds_to_the_centre_Å": {"F": [2.045, 2.141], "OH": [1.994], "H₂O": [2.364, 2.691]}, "ωB97M-V_chemical_potential_less_that_with_no_outer_waters_kJ_per_mol": 3.9}]}, {"species": "HF", "spin": "singlet", "most_positive_proton": {"on": "F", "ωB97M-V_charge_e": 0.511, "B3LYP-D4_bond_length_Å": 0.936}, "ωB97M-V_most_negative_donor's_charge_e": -0.51, "ωB97M-V_levels_eV": {"highest filled": -14.327, "lowest empty": 2.126}, "ωB97M-V_dipole_D": 2.17, "ωB97M-V_SMD_solvation_energy_kJ_per_mol": -17.9, "CCSD_T1_diagnostic": 0.01, "B3LYP-D4_zero_point_energy_kJ_per_mol": 23.4, "symmetry_number": 1, "searched": {"relaxations by the learned potential": 88, "constitutions ranked by DFT": 1, "forms that DFT began to relax": 1}, "its_clusters_with_outer_waters": [{"hydrogen_bonds_given_to_the_outer_waters": 1, "hydrogen_bonds_taken_from_them": 2, "ωB97M-V_charge_on_them_e": 0.17, "ωB97M-V_chemical_potential_less_that_with_no_outer_waters_kJ_per_mol": -12.1}, {"hydrogen_bonds_given_to_the_outer_waters": 1, "hydrogen_bonds_taken_from_them": 1, "ωB97M-V_charge_on_them_e": 0.16, "ωB97M-V_chemical_potential_less_that_with_no_outer_waters_kJ_per_mol": -9.1}, {"hydrogen_bonds_given_to_the_outer_waters": 1, "hydrogen_bonds_taken_from_them": 2, "ωB97M-V_charge_on_them_e": 0.17, "ωB97M-V_chemical_potential_less_that_with_no_outer_waters_kJ_per_mol": -8.6}]}, {"species": "[SbF₃(H₂O)₂]", "spin": "singlet", "coordination_number": 5, "shape": "irregular, and nearest to square pyramidal", "opposite_each_other": ["F and H₂O", "F and H₂O"], "bonds_to_the_centre": [{"donor": "F", "B3LYP-D4_lengths_Å": [1.984, 2.011, 2.013], "ωB97M-V_bond_orders": [0.55, 0.52, 0.52]}, {"donor": "H₂O", "B3LYP-D4_lengths_Å": [2.614, 2.621], "ωB97M-V_bond_orders": [0.17, 0.16]}], "ωB97M-V_charges_e": {"Sb": 1.8, "F, on average": -0.66, "H₂O, on average": 0.09}, "most_positive_proton": {"on": "O", "ωB97M-V_charge_e": 0.425, "B3LYP-D4_bond_length_Å": 0.972}, "ωB97M-V_levels_eV": {"highest filled": -10.508, "lowest empty": 0.79}, "ωB97M-V_dipole_D": 11.86, "ωB97M-V_SMD_solvation_energy_kJ_per_mol": -130.3, "CCSD_T1_diagnostic": 0.0147, "B3LYP-D4_zero_point_energy_kJ_per_mol": 136.2, "symmetry_number": 1, "searched": {"relaxations by the learned potential": 352, "constitutions ranked by DFT": 10, "forms that DFT began to relax": 9}, "other_forms": [{"form": "[SbF₃(H₂O)]", "spin": "singlet", "shape": "seesaw", "donors": {"F": 3, "H₂O": 1}, "free_energy_above_it_with_no_outer_waters_kJ_per_mol": {"ωB97M-V": -6.7, "PBE0-D3(BJ)": -6.9, "r²SCAN-D4": -4.6, "LC-ωPBE-D3(BJ)": -9.4}}, {"form": "[SbF₃]", "spin": "singlet", "shape": "trigonal pyramidal", "donors": {"F": 3}, "free_energy_above_it_with_no_outer_waters_kJ_per_mol": {"ωB97M-V": -6.2, "PBE0-D3(BJ)": -6.6, "r²SCAN-D4": -0.9, "LC-ωPBE-D3(BJ)": -11.4}}], "B3LYP-D4_harmonic_wavenumbers_cm⁻¹": "27 55 70 91 108 116 149 168 196 202 229 368 376 433 441 460 478 524 1569 1572 3746 3747 3825 3826", "B3LYP-D4_atoms_Å": "Sb 0.000 0.000 0.000; F -1.974 0.116 -0.161; F -0.284 -1.460 1.356; F -0.057 -1.448 -1.394; O -0.253 1.407 -2.189; O -0.646 1.435 2.096; H -1.606 1.462 2.241; H -1.103 1.253 -2.633; H -0.249 2.357 -1.984; H -0.392 2.362 1.949", "forms_compared_with_outer_waters": {"about": "Each is from its own search, and as DFT left it. Their free energies are by ωB97M-V and the learned potential's vibrations, and are unsure by about 10 kJ/mol. ", "forms": [{"form": "[SbF₃(H₂O)₂]", "spin": "singlet", "shape": "square pyramidal", "donors": {"F": 3, "H₂O": 2}, "free_energy_kJ_per_mol": 0}, {"form": "[SbF₃(H₂O)]", "spin": "singlet", "shape": "seesaw", "donors": {"F": 3, "H₂O": 1}, "free_energy_kJ_per_mol": 8}]}, "its_clusters_with_outer_waters": [{"hydrogen_bonds_given_to_the_outer_waters": 4, "hydrogen_bonds_taken_from_them": 2, "ωB97M-V_charge_on_them_e": 0.18, "B3LYP-D4_bonds_to_the_centre_Å": {"F": [1.971, 2.063, 2.078], "H₂O": [2.399, 2.476]}, "ωB97M-V_chemical_potential_less_that_with_no_outer_waters_kJ_per_mol": -1.3}], "the_first_cluster's_B3LYP-D4_atoms_Å": "Sb 0.000 0.000 0.000; F -1.581 -0.251 -1.150; F -1.120 -1.038 1.388; F 0.516 -1.867 -0.753; O 0.768 0.788 -2.218; O -1.422 1.820 0.649; H -2.220 1.934 0.062; H 0.104 0.555 -2.914; H 0.770 1.777 -2.210; H -0.916 2.676 0.609; O -1.180 0.361 -4.129; H -1.848 -0.344 -3.924; H -0.957 0.256 -5.066; O -3.599 4.490 -4.634; H -3.011 3.870 -4.129; H -3.024 5.223 -4.903; O -2.068 2.796 -3.161; H -2.617 2.539 -2.373; H -1.811 1.943 -3.584; O -5.599 5.345 -2.978; H -4.884 5.040 -3.595; H -6.429 5.179 -3.451; O -3.003 -1.534 -3.403; H -3.446 -2.028 -4.110; H -2.442 -2.199 -2.924; O -3.537 2.092 -0.992; H -3.977 1.217 -1.149; H -4.256 2.751 -0.822; O -1.419 -3.275 -2.026; H -0.693 -2.777 -1.585; H -0.974 -3.931 -2.584; O 0.075 4.058 0.417; H -0.406 4.889 0.549; H 0.212 3.987 -0.560; O -4.645 -0.382 -1.400; H -4.342 -0.826 -0.574; H -4.100 -0.786 -2.111; O -5.498 3.960 -0.625; H -5.295 4.606 0.068; H -5.543 4.485 -1.465; O -3.771 -1.519 0.990; H -2.808 -1.371 1.119; H -3.882 -2.481 1.019; O 0.358 3.510 -2.230; H -0.553 3.354 -2.604; H 0.811 4.094 -2.856"}], "notes_on_the_results": {"doubts": ["[SbF₂(OH)(H₂O)₂]: In a cluster with outer waters: It has an imaginary wavenumber of 107i cm⁻¹, which was counted as real, so it may not be a minimum."]}, "run_times": ["a search by a learned potential (OrbMol-v2, with a cheap continuum), with single points by B3LYP-D4 in C-PCM water in PySCF, 4 runs (2 to 10 atoms): 18 to 49 s each on 8 vCPUs (AMD EPYC, Intel Xeon).", "relaxation of the likeliest forms by B3LYP-D4 in C-PCM water, in PySCF, 5 runs (2 to 11 atoms): 16 to 253 s each on 4 vCPUs (AMD EPYC, Intel Xeon).", "a search by a learned potential (OrbMol-v2, with a cheap continuum), with single points and forces by B3LYP-D4 in C-PCM water in PySCF, 2 runs (10 to 11 atoms): 119 to 123 s each on 8 vCPUs (AMD EPYC).", "vibrations by B3LYP-D4 in C-PCM water, in PySCF, 8 runs (2 to 11 atoms): 5 to 195 s each on 4 vCPUs (AMD EPYC, Intel Xeon).", "def2-TZVPD single points in PySCF, in four functionals in SMD water, and in ωB97M-V also in C-PCM and a vacuum, 11 runs (2 to 11 atoms): 9 to 152 s each on 4 vCPUs (AMD EPYC).", "a search for forms with more bound waters by a learned potential (OrbMol-v2, with a cheap continuum), with single points by B3LYP-D4 in C-PCM water in PySCF (11 atoms): 32 s on 8 vCPUs (AMD EPYC).", "a search of outer waters by a learned potential (OrbMol-v2, with a cheap continuum), 9 runs (38 to 47 atoms): 374 to 1,014 s each on 32 vCPUs (AMD EPYC, Intel Xeon).", "relaxation with outer waters by B3LYP-D4 in C-PCM water, in PySCF, 9 runs (38 to 47 atoms): 313 to 569 s each on 16 vCPUs (AMD EPYC, Intel Xeon).", "def2-TZVPD single points in PySCF, in three functionals in SMD water, 6 runs (41 to 47 atoms): 499 to 898 s each on 16 vCPUs (AMD EPYC, Intel Xeon).", "vibrations with outer waters by B3LYP-D4 in C-PCM water, in PySCF, 7 runs (38 to 47 atoms): 856 to 1,355 s each on 32 vCPUs (AMD EPYC, Intel Xeon).", "def2-TZVPD single points in PySCF, in three functionals in SMD water, 3 runs (38 atoms): 551 to 857 s each on 8 vCPUs (AMD EPYC, Intel Xeon)."]}